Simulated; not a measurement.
{"formula": "BaGa2HfCl8", "space_group": "P2/m", "property": "spin–orbit splittings at the band edges", "method": {"name": "r²SCAN with spin–orbit coupling", "program": "dft", "known_error": "In our tests on 11 semiconductors with no atom heavier than tellurium, r²SCAN's split-off energies were typically 5% under the measured ones (in Carrier and Wei, arXiv:cond-mat/0403409), while its gaps are usually too narrow, and its spin splittings have had only one test against measurement (Sakano et al., arXiv:1205.3005)."}, "notes": ["The bands, and so the gap, were made self-consistent with spin–orbit coupling, with no atom moved.", "The crystal has an inversion, which with time reversal keeps every level twofold, so no band's spins are split.", "Coordinates of k are in the reciprocal axes of the conventional cell.", "The remaining notes are on the crystal's structure and ground state.", "The gap of a halide in r²SCAN+rVV10 is typically 25 to 35% too narrow, by our tests."], "caution": "The crystal's structure or ground state is in some doubt; see the notes after the results.", "values": {"r²SCAN_gap_without_the_coupling_eV": 2.82, "r²SCAN_gap_with_the_coupling_eV": 2.78, "valence_top_at": "zone-boundary point k = (0, 0.5, 0.5)", "conduction_bottom_at": "zone-boundary point k = (0.5, 0, 0)", "valence_spin_splitting_meV": 0, "valence_spin_splitting_coefficient_α_eV_Å": 0, "conduction_spin_splitting_meV": 0, "conduction_spin_splitting_coefficient_α_eV_Å": 0}, "structure": {"cell": {"a": 5.84, "b": 8.759, "c": 7.262, "beta": 109.86}, "sites": [["Ba", "1a", 0, 0, 0], ["Ga", "2l", 0.5, 0.2443, 0.5], ["Hf", "1b", 0, 0.5, 0], ["Cl", "2m", 0.5363, 0, 0.2622], ["Cl", "2n", 0.4257, 0.5, 0.1968], ["Cl", "4o", 0.0523, 0.2972, 0.7788]], "relaxed_in": "r²SCAN+rVV10", "starting_structure": "a calculated one from the Alexandria database"}, "ground_state": {"method": "r²SCAN+rVV10", "program": "dft", "energy_above_hull_meV_per_atom": 124, "magnetic_order": "none"}, "notes_on_the_results": {"notes": ["Without the coupling, neither edge is a threefold level that lies clear of the other bands, so no split-off energy is given.", "The remaining notes are on the crystal's structure and ground state.", "The crystal's relaxation moved far from the starting structure."]}, "run_times": {"this_property": ["r²SCAN single point, 2 runs (12 atoms): 13 s (36 k-points) and 35 s (120 k-points) on 4 vCPUs (Intel Xeon).", "r²SCAN single point with band energies (12 atoms, 36 k-points, bands at 78 k-points): 7 s on 16 vCPUs (Intel Xeon).", "r²SCAN single point with band energies, 2 runs (12 atoms, 36 k-points): 17 s (bands at 10 k-points) and 27 s (bands at 25 k-points) on 4 vCPUs (Intel Xeon).", "r²SCAN+SOC single point with band energies (12 atoms, 36 k-points, with a search for the band edges over many further k-points): 18 s on 16 vCPUs (Intel Xeon).", "Together these used 13 vCPU-minutes."]}}